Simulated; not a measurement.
{"formula": "VWO4", "space_group": "I4_1md", "property": "relaxed structure and formation energy", "method": {"name": "r²SCAN+U (U = 1 eV on V and 3 eV on W)", "program": "dft", "known_error": "On oxides and halides with a U in our tests, it missed measured formation enthalpies by 0.03 eV per atom and volumes by 1% on average. Its competing phases and elements may have used any of our builds. Put on one zero, their energies agreed within 0.13 meV per atom in nine of ten, but about one magnetic run in fifty ended in another state."}, "notes": ["The values with spin–orbit coupling rest on a further run, with no atom moved and the spins started along c. All the others leave it out.", "The hull is built from a list of measured and predicted phases of these elements, in the same method. Most of those were relaxed by a learned potential and then loosely by DFT, which in a few left the potential's cell as it was.", "The energies of the metals with a U, and of O₂, F₂ and Cl₂, each have a shift that is fitted to measured formation enthalpies.", "A label such as O1 counts that element's sites, in the structure's order.", "The formation energy is relative to V's fitted energy, W's fitted energy and O₂'s fitted energy.", "The formation energy isn't corrected for spin–orbit coupling.", "The gap in r²SCAN+U may be too narrow, but a U on Mo or W can also open a gap in a crystal that is really a metal.", "The magnetic orders were compared without spin–orbit coupling, which is strong on W, and can change which is lowest.", "r²SCAN+U can choose the wrong magnetic order, or give one to a crystal that really has none."], "caution": "Some of these results are doubtful; see the notes after them.", "structure": {"cell": {"a": 6.457, "c": 6.288}, "sites": [["V", "4a", 0, 0, 0], ["W", "4a", 0, 0, 0.4857], ["O", "8b", 0, 0.2037, 0.7487], ["O", "8b", 0, 0.194, 0.2487]], "relaxed_in": "r²SCAN+U (U = 1 eV on V and 3 eV on W)", "before_relaxation": {"source": "a calculated one from the Alexandria database", "space_group": "I4_1md", "cell": {"a": 6.73, "c": 6.128}, "sites": [["V", "4a", 0, 0, 0], ["W", "4a", 0, 0, 0.4884], ["O", "8b", 0, 0.1977, 0.738], ["O", "8b", 0, 0.2033, 0.2588]]}}, "values": {"formation_energy_eV_per_atom": -2.311, "energy_above_hull_meV_per_atom": 22, "band_gap_eV": 0.56, "gap_is_direct": true, "least_direct_gap_eV": 0.56, "density_g_per_cm3": 7.57, "volume_Å3_per_atom": 10.92, "magnetic_order": "ferromagnetic", "kind_of_order_is_decided_in_this_method": true, "net_moment_μB_per_formula_unit": 3.0, "band_gap_with_spin_orbit_eV": 0.59, "dimensions_of_bonding": 3, "is_polar": true, "nearest_neighbours_Å": {"W–O": 1.91, "V–O": 1.98}, "neighbours": {"V": "6 O (2 at 1.98, 2 at 2.00 and 2 at 2.06 Å) [VO₆ octahedron, angles 77 to 102°]", "W": "6 O (2 at 1.91, 2 at 1.95 and 2 at 2.11 Å) [WO₆ octahedron, uneven bonds, angles 77 to 101°]", "O1": "2 W at 1.91 and 2.11 Å and 1 V at 2.06 Å", "O2": "1 W at 1.95 Å and 2 V at 1.98 and 2.00 Å"}, "shortest_distances_of_other_pairs_Å": {"V–W": 3.05, "V–V": 3.59, "W–W": 3.59}, "lowest_mixture_of_other_formulas": [{"formula": "V2WO6", "space_group": "P4_2/mnm", "share_of_atoms": 0.75, "formation_energy_eV_per_atom": -2.421, "structure_is_from": "the Materials Project"}, {"formula": "WO2", "space_group": "P4_2/mnm", "share_of_atoms": 0.25, "formation_energy_eV_per_atom": -1.988, "structure_is_from": "the Materials Project"}], "energy_above_that_mixture_meV_per_atom": 2}, "notes_on_the_results": {"notes": ["A learned potential took the relaxation's first steps, and DFT finished it. Its relaxation looked for no distortion of lower symmetry, except any that an order of spins or orbitals brings. A separate calculation of its harmonic phonons, in the same method, gave an imaginary mode. That may mean that the crystal would distort at 0 K, but in a metal or a magnet it can also be only an error of that calculation. These values are for the structure as given.", "Through its 6 O, V shares edges with 2 W, and corners with 4 V (V–O–V 129°) and 4 W. Through its 6 O, W shares edges with 2 V, and corners with 4 V and 4 W (W–O–W 126°).", "The crystal lies 22 meV per atom above another structure of this formula, one built by analogy with a form of CrWO₄, in space group Cmmm. That structure has a formation energy of −2.332 eV per atom and 10.9 Å³ per atom, and is listed with 6 atoms in its primitive cell. On its own mesh of k-points, that structure's gap is 0.3 eV in r²SCAN+U (a full calculation may find another magnetic order, and a gap that differs by about 1 eV).", "The gap depends on the magnetic order: on the k-points of the final runs in r²SCAN+U, an order with opposed spins at +3.9 meV per V or W atom has a gap about 0.5 eV wider than the given order's.", "Occupations of the d shells' natural orbitals, out of 1 for each spin, with U = 1 eV on V and 3 eV on W: V, majority 0.99, 0.95, 0.29, 0.23, 0.15 and minority 0.21, 0.20, 0.09, 0.07, 0.05; W, majority 0.97, 0.39, 0.35, 0.33, 0.30 and minority 0.36, 0.34, 0.25, 0.24, 0.15.", "The electrons with a U may settle in several states, and this is the lowest that a search found in this cell.", "The band gap is direct, at the zone-boundary point k = (0.5, 0, 0.5). Both edges of the gap belong to the majority spin. Here k is in the reciprocal axes of the conventional cell."]}, "run_times": {"relaxation_and_ground_state": ["The learned potential PET-OMat, first guess at the structure, which DFT may not use (12 atoms): 8 s on 4 vCPUs (AMD EPYC).", "r²SCAN+U single point, 18 runs: from 9 s (12 atoms, 5×5×5 k-mesh, light settings) to 30 s (12 atoms, 4×4×4 k-mesh, spin-polarised) on 4 vCPUs (AMD EPYC), summing to 4.7 min.", "r²SCAN+U single point, 10 runs (spin-polarised): from 9 s (24 atoms, 64 k-points, light settings) to 29 s (24 atoms, 128 k-points) on 16 vCPUs (AMD EPYC), summing to 2.7 min.", "r²SCAN+U search for the lowest filling of the orbitals, 3 runs (spin-polarised, light settings): from 7 s (12 atoms, 3×3×3 k-mesh) to 8.7 min (24 atoms, 12 k-points) on 4 vCPUs (AMD EPYC), summing to 13 min.", "r²SCAN+U relaxation, 3 runs (spin-polarised): from 16 s (12 atoms, 192 k-points, 7 steps) to 54 s (24 atoms, 96 k-points, 10 steps) on 16 vCPUs (AMD EPYC), summing to 91 s.", "r²SCAN+U relaxation (12 atoms, 4×4×4 k-mesh, spin-polarised, 6 steps): 22 s on 4 vCPUs (AMD EPYC).", "r²SCAN+U single point, 2 runs (24 atoms, 32 k-points, spin-polarised): 27 to 31 s each on 4 vCPUs (AMD EPYC).", "r²SCAN+U single point (24 atoms, 144 k-points, spin-polarised): 47 s on 16 vCPUs (AMD EPYC).", "r²SCAN+U relaxation (24 atoms, 80 k-points, spin-polarised, 11 steps): 85 s on 16 vCPUs (AMD EPYC).", "r²SCAN+U single point with band energies (12 atoms, 256 k-points, bands at 94 k-points, spin-polarised): 12 s on 16 vCPUs (AMD EPYC).", "r²SCAN+U single point with band energies, 2 runs (12 atoms, spin-polarised): 17 s (5×5×5 k-mesh, bands at 13 k-points) and 19 s (256 k-points, bands at 5 k-points) on 4 vCPUs (AMD EPYC).", "r²SCAN+U+SOC single point with band energies (12 atoms, 5×5×5 k-mesh, bands at 13 k-points): 27 s on 16 vCPUs (AMD EPYC).", "Together these used 3.2 vCPU-hours."]}}